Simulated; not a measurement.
{"formula": "Na2BeB2O5", "space_group": "C2/c", "property": "point defect", "of": {"defect": "N on O's site", "site": ["O", "4e", 0, 0.4267, 0.25]}, "method": {"name": "HSE06 supercell at one k-point, with the atoms held where r²SCAN left them after a search in PBEsol, and corrected for its size", "program": "VASP 6.6.1, with our DFT code for the band gap and the permittivities, and pydefect 0.10.1 for the correction"}, "notes": ["Only the nearest neighbours are listed, so longer bonds may be left out.", "The remaining notes are on the crystal's structure and ground state.", "The gap in r²SCAN is typically 20 to 30% too narrow, by our tests."], "caution": "Some of these results are doubtful; see the notes after them.", "values": {"host_band_gap_eV": 6.76, "stable_charges": [3, 1, 0, -1], "transition_levels": [{"charges": "+3/+1", "above_valence_band_eV": 0.08, "below_conduction_band_eV": 6.69}, {"charges": "+1/0", "above_valence_band_eV": 1.05, "below_conduction_band_eV": 5.71}, {"charges": "0/-1", "above_valence_band_eV": 3.24, "below_conduction_band_eV": 3.52}]}, "structure": {"cell": {"a": 5.782, "b": 8.143, "c": 8.868, "beta": 100.28}, "sites": [["Na", "8f", 0.0148, 0.1948, 0.0749], ["Be", "4e", 0, 0.7904, 0.25], ["B", "8f", 0.1652, 0.4928, 0.6768], ["O", "4e", 0, 0.4267, 0.25], ["O", "8f", 0.1559, 0.3277, 0.6588], ["O", "8f", 0.1697, 0.0888, 0.8722]], "relaxed_in": "r²SCAN", "starting_structure": "a measured one from the Crystallography Open Database"}, "ground_state": {"method": "r²SCAN", "program": "our DFT code", "energy_above_hull_meV_per_atom": 0, "magnetic_order": "none"}, "notes_on_the_results": {"notes": ["Charges from +3 to −1 were calculated, in a supercell of 80 atoms whose images lie 9.7 Å apart. There, at one mean-value k-point, away from Γ, VASP relaxed 19 defect structures with PBEsol, and then, with r²SCAN, the best at each charge that the defect held. A relaxation stops, often at its first step in the second functional, once it is predicted to gain under 4 meV more in the first or 8 meV in the second, and that gain is counted. One that runs out of steps may have up to 50 meV left. The size correction (after Kumagai and Oba) uses a static permittivity of 4.6 to 6.1 by axis. Of three sites it is on the one that is lowest at a charge of −1, by 0.71 and 0.76 eV in PBEsol. Its other charges were started only there, and on another site its levels may differ.", "VASP then ran HSE06 on five of the defect's structures and on the perfect cell, with the atoms held. Those are the states that were stable in r²SCAN or might become so, and the hybrid hasn't tested any other charge. The valence-band top is the perfect cell's highest level, moved by r²SCAN's step from its k-point to the true top, and the gap of 6.8 eV is HSE06's by our DFT code.", "As the Fermi level rises through the gap, the defect's charge goes from +3 to +1, then 0, then −1. (+3/+1) lies 0.08 eV above the valence-band top and 6.69 eV below the conduction-band bottom. It takes more than one electron at once (negative U), and there the charge +2 lies 0.96 eV higher. (+1/0) lies 1.05 eV above the valence-band top and 5.71 eV below the conduction-band bottom. (0/−1) lies 3.24 eV above the valence-band top and 3.52 eV below the conduction-band bottom.", "Counting from the valence-band top, the study from r²SCAN's energies, in the same gap, has (+3/+1) at 0.10 eV; (+1/0) at 0.94 eV; (0/−1) at 3.32 eV.", "At a charge of −1, it has 2 B at 1.41 Å, where O had 2 B at 1.41 Å. At a charge of 0, with one unpaired electron and 75% of the atoms' spin on one N, it has 2 B at 1.43 Å, where O had 2 B at 1.41 Å. At a charge of +1, it has 2 B at 1.42 to 1.49 Å and 1 O at 1.70 Å, where O had 2 B at 1.41 Å, and lies 0.8 Å off the site. At a charge of +3, it has 1 O at 1.30 Å and 1 B at 1.50 Å, where O had 2 B at 1.41 Å (of which 1 B is now 3.25 Å away), and lies 1.6 Å off the site, and one O atom has moved 0.9 Å towards the defect's site.", "At a charge of +3, HSE06 leaves a force of 0.9 eV/Å, net of any in the perfect cell, on an atom, so that state might gain up to some tenths of an eV by relaxing.", "That near the valence-band top, and at so high a charge, (+3/+1) may not lie in the gap at all, given the error of the correction for the cell's size.", "In r²SCAN another spin lay about as low at a charge of +1. The hybrid wasn't run with that spin, so such a charge may be more stable than it seems here.", "In the study in r²SCAN, the last hole at a charge of +3 and +1 is bound hardly more deeply, if at all, than one that traps itself in the perfect crystal, which gains 1.08 eV with its self-interaction avoided. So it may belong or pass to the host, and those charges may not be stable. HSE06 often makes so wide a gap too narrow, by a few tenths of an eV or, in the widest, by over 2 eV, so levels may lie further from one edge or both than is given, and one just inside the true gap may be missed."], "on_the_method": {"known_error": "Only two deep acceptors' levels were checked, which were 0.06 and 0.13 eV deeper than measured."}}, "run_times": {"this_property": ["Our DFT code, r²SCAN single point (20 atoms, 42 k-points): 16 s on 4 vCPUs (Intel Xeon).", "Our DFT code, HSE06 single point with band energies (20 atoms, 30 k-points, bands at 2 k-points): 78 s on 16 vCPUs (Intel Xeon).", "Our DFT code, r²SCAN single point with band energies (20 atoms, 108 k-points, bands at 4 k-points): 22 s on 4 vCPUs (Intel Xeon).", "Our DFT code, r²SCAN DFPT Γ-point phonons, permittivity and Born charges with their ground state (20 atoms, 42 k-points, further k-points of its own for the field's response): 41 s on 16 vCPUs (Intel Xeon).", "pydefect, finite-size charge corrections, 26 runs: 2 to 3 s each on 4 vCPUs (AMD EPYC), summing to 54 s.", "Its runs, timed or not, include those on the perfect crystal, and the semilocal search for the defect's structures."]}}